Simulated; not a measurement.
{"formula": "Cs2Hg3S4", "space_group": "Ibam", "property": "the gap in a hybrid that is tuned to an exact condition in this crystal", "method": {"name": "an optimally tuned hybrid, starting from the crystal as relaxed in r²SCAN+rVV10", "program": "Our DFT code; Quantum ESPRESSO 7.5 and the patched development version 8.0dev_s227 for the tuning; Wannier90 4.0.3", "run_in": "an optimally tuned hybrid with spin–orbit coupling", "in_general": "It is a PBE-based variant of Wing et al.'s hybrid (arXiv:2012.03278). Exact exchange has a share 1/ε∞ at long range. At short range it is tuned until removing an electron from a valence Wannier function costs its level's depth. Elements beyond Ni bring spin–orbit coupling. On 16 simple solids' measured cells, ours missed measured gaps by 0.13 eV on average, 0.4 at worst, allowing for omitted zero-point motion. Quantum ESPRESSO gives the energies, Wannier90 the function, pydefect the images' term and our DFT code the bands. Our own scripts find the share and the function's level and spread, and take spin–orbit coupling and off-mesh edges from a simpler hybrid.", "caveats": ["With r²SCAN's permittivity in place of a hybrid's, this version's gaps lay 0.1 eV under the published method's on average in 16 solids, and 0.3 eV under at most."]}, "notes": ["The crystal as relaxed in r²SCAN+rVV10 was calculated, with no atom moved, in a hybrid based on PBE whose share of exact exchange changes smoothly with the distance between electrons, from one value to another, and is half-way at 1.3 Å. That distance, set by a range parameter of 0.2 per bohr, is held fixed. Quantum ESPRESSO and Wannier90 tuned the share, and our DFT code gave the bands.", "None of the solids behind this hybrid's stated error has an element beyond Ba, so its error here may be larger."], "values": {"band_gap_by_the_optimally_tuned_hybrid_in_eV": 3.36, "excess_of_the_least_direct_gap_over_the_band_gap_by_the_optimally_tuned_hybrid_in_eV": 0, "tuned_share_of_exact_exchange_at_short_range_in_%": 25, "spread_of_the_Wannier_function_that_it's_tuned_on_in_Å²": 4.26}, "structure": {"cell": {"a": 6.252, "b": 11.627, "c": 14.379}, "sites": [["Cs", "8j", 0.2407, 0.3799, 0], ["Hg", "4a", 0, 0, 0.25], ["Hg", "8g", 0, 0.3431, 0.25], ["S", "16k", 0.2215, 0.1326, 0.1414]], "relaxed_in": "r²SCAN+rVV10", "starting_structure": "a measured one from the Crystallography Open Database"}, "notes_on_the_results": {"notes": ["At long range the share is 20.0%, the inverse of the electronic permittivity, which by perturbation theory in r²SCAN is 5.00, the mean of the principal values 4.44, 4.97 and 5.58.", "The share at short range was tuned on a Wannier function of the topmost isolated valence bands (9 per formula unit). Of the functions nearest to S, which make up 87% of the levels near the valence top, it had the highest mean level in a first trial. Its centre is at S, and its spread is 4.26 Å².", "In exact theory, taking an electron out of the highest filled level costs just that level's depth. A solid's bands are too spread out to show whether a hybrid obeys this, so it is asked of the function. In a cell of 36 atoms, with 0.41 eV added for the hole's periodic images, taking the electron out cost 0.02 eV more than the depth at a share of 24%, and 0.05 eV less than the depth at a share of 28%. A straight line through those gives the tuned share, 25.0%. An error of a tenth in the images' term would move that by 2.4 points.", "Band gap in the tuned hybrid, with spin–orbit coupling: 3.36 eV, direct, at Γ. Without the coupling the band gap is 3.37 eV. The change that the coupling makes was found on a coarser k-mesh."]}, "run_times": {"this_calculation": ["Our DFT code, r²SCAN DFPT permittivity and Born charges with their ground state (18 atoms, 45 k-points, further k-points of its own for the field's response): 56 s on 16 vCPUs (Intel Xeon).", "pydefect, image-charge correction: 2 s on 4 vCPUs (Intel Xeon).", "Our DFT code, PBE-based global hybrid single point with band energies (18 atoms, 24 k-points, bands at 3 k-points): 1.8 min on 32 vCPUs (Intel Xeon).", "Our DFT code, PBE-based global hybrid single point with band energies (18 atoms, 16 k-points, bands at 5 k-points): 1.8 min on 16 vCPUs (AMD EPYC).", "Our DFT code, range-separated hybrid single point (18 atoms, 24 k-points): 61 s on 32 vCPUs (Intel Xeon).", "Our DFT code, range-separated hybrid single point (18 atoms, 16 k-points): 49 s on 16 vCPUs (AMD EPYC).", "Our DFT code, r²SCAN+SOC single point with band energies (18 atoms, 16 k-points, with a search for the band edges over many further k-points): 73 s on 16 vCPUs (AMD EPYC).", "Our DFT code, PBE-based global hybrid+SOC single point with band energies (18 atoms, 16 k-points, bands at 2 k-points): 10 min on 16 vCPUs (AMD EPYC)."]}}